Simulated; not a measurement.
{"formula": "Tl2SrV3F12", "space_group": "C2/m", "property": "Bader charges", "method": {"name": "r²SCAN+U (U = 1 eV on V), with Bader's analysis of the density", "program": "our DFT code", "known_error": "In our tests on over 100 crystals, our DFT code's and VASP's mean charges of an element differed by 0.01 e in the median, and by about 0.3 e at most, in perchlorates, where our DFT code's match a calculation with all the electrons."}, "notes": ["Sites are numbered by element in the order of the structure's list, and are given only where an element's atoms differ by 0.05 e or more.", "A Bader charge is not an oxidation state: in a salt it's usually smaller, and in an alloy it also counts how the atoms share the space.", "Our own script averages the atoms' charges, and gives any maximum of the density on a bond between two like atoms of a non-metal or metalloid to those atoms.", "Electrons between the atoms, as in an electride, count as an atom's unless the density has a maximum there.", "The values leave out spin–orbit coupling.", "The remaining notes are on the crystal's structure and ground state.", "r²SCAN+U can choose the wrong magnetic order, or give one to a crystal that really has none.", "With a U, an order of the d orbitals can distort a crystal far more than it really does."], "caution": "The crystal's structure or ground state is in some doubt; see the notes after the results.", "values": {"mean_charges_e": {"Tl": 0.9, "Sr": 1.75, "V": 1.97, "F": -0.79}, "charges_of_unlike_sites_e": {"V1": 2.11, "V2": 1.89, "F1": -0.75, "F2": -0.78, "F3": -0.79, "F4": -0.81}, "mean_basin_volumes_Å3": {"Tl": 32.0, "Sr": 16.8, "V": 8.5, "F": 14.4}}, "structure": {"cell": {"a": 12.798, "b": 7.488, "c": 6.967, "beta": 122.92}, "sites": [["Tl", "4i", 0.3573, 0, 0.5829], ["Sr", "2a", 0, 0, 0], ["V", "2c", 0, 0, 0.5], ["V", "4e", 0.25, 0.25, 0], ["F", "4i", 0.1341, 0, 0.4615], ["F", "4i", 0.3071, 0, 0.0532], ["F", "8j", 0.0736, 0.1787, 0.7453], ["F", "8j", 0.1816, 0.2114, 0.1934]], "relaxed_in": "r²SCAN+U (U = 1 eV on V)", "starting_structure": "a calculated one from the Alexandria database"}, "ground_state": {"method": "r²SCAN+U", "program": "our DFT code", "energy_above_hull_meV_per_atom": 11, "magnetic_order": "ferrimagnetic", "kind_of_order_is_decided_in_this_method": false}, "notes_on_the_results": {"notes": ["The remaining notes are on the crystal's structure and ground state.", "The crystal's relaxation moved far from the starting structure.", "The crystal's relaxation began in space group R-3m with 18 atoms in the primitive cell, and didn't keep that symmetry.", "The magnetic order is undecided, since the lowest states are too close to rank with confidence.", "Against the structure on which the magnetic orders were first compared, the lowest one's relaxation strains the crystal by up to 4.6% and shifts atoms by up to 0.62 Å.", "The ground state's Fermi level lies about 0.3 eV above a gap of about 0.5 eV, with 1 electron between them for every 18 atoms, and about 0.3 eV below a gap of about 1.0 eV, with 2 holes between them for every 18 atoms.", "The crystal comes out as a metal with its U, which suits insulators: a U favours moments, and an order of charges or orbitals that would open a gap can be missed."]}, "run_times": {"this_property": ["Our DFT code, r²SCAN+U single point with Bader charges (18 atoms, 400 k-points, spin-polarised): 1.9 min on 16 vCPUs (Intel Xeon)."]}}